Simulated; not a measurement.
{"material": "amorphous SiO₂/largely crystalline HfO₂ with an oxide layer of 75% Sn and 25% Na", "family": "dipole layers between amorphous silica and largely crystalline hafnia", "design": {"dopant": "Na", "codopant": "Sn", "share": 75}, "added_cations_1e14_per_cm2": {"Na": 1.81, "Sn": 5.44}, "method": "Learned potentials made this structure. NEP89 quenched the two films, and PET-MAD relaxed them, and then, with every mass set to 25 u, melted the middle of the stack at 5000 K, held it at 3200 K for 4.5 ps, cooled it to 1400 K in 9 ps and then to 100 K, and relaxed it. r²SCAN at 500 eV (PAW, Γ point, dipole correction) then relaxed it for up to 12 steps, towards 0.12 eV/Å. Atoms tagged 0 stayed where the potentials put them, and those tagged 2 moved as one body. The undoped stacks' and crystalline oxides' values were calculated beforehand in the DFT code, with the same PAW files. A threshold shift is the vacuum step of a blank, which is the same stack with a layer of HfO₂, less this stack's.", "check_against_measurements": "This method missed its check: for six elements, differences between mean shifts were 0.32 V off, where 0.25 was allowed and predicting no change gives 0.44. That supports a large change's direction, and not its size. The other quantities are unchecked. No measured shift was compared for Na. No measured shift was compared for Sn.", "limits": "There is no silicon channel, gate metal or fixed charge, and the layer was put at the interface by hand. The potentials have no explicit long-range electrostatics. PET-MAD's energies favour large dipoles more than r²SCAN's do, so it probably exaggerates differences between layers. The slab's free faces can set its gap. The melt's height is fixed by an assumed volume for each oxide, which the added thickness mostly repeats.", "note": "This is one small glass. Its step scatters from glass to glass by 0.6 to 1.2 V, depending on the layer, so only the mean of many is a prediction. A state's shares are as the DFT code divides it among the atoms, and another division would give other shares.", "zero_of_the_shifts": "The blank only adds HfO₂ to HfO₂, which should shift nothing, yet its vacuum step lies 0.26 ± 0.05 V from that of the stack with no layer, for an unknown cause. So the zero of these shifts is unsure by about that much, and those from the blank were mostly more negative than the measured ones.", "threshold_shift_of_all_cells_V": {"mean": -0.454, "standard_error": 0.077, "cells": 123, "mean_from_the_stack_with_no_layer": -0.196}, "r2SCAN": {"vacuum_step_hafnia_less_silica_eV": -1.098, "slab_gap_eV": 1.551, "highest_filled_state_shares": {"O": 0.95, "Si": 0.0, "Hf": 0.04, "Sn": 0.01, "Na": 0.0}, "lowest_empty_state_shares": {"O": 0.58, "Si": 0.01, "Hf": 0.01, "Sn": 0.38, "Na": 0.01}, "threshold_shift_V": 0.008, "largest_force_left_eV_per_angstrom": 4.433, "dopants": {"Na": {"effective_coordination_number": 4.72, "oxygen_bond_angstrom": 2.504, "share_of_its_oxygens_on_Si": 0.5, "share_of_its_oxygens_on_Hf": 0.42}, "Sn": {"effective_coordination_number": 4.5, "oxygen_bond_angstrom": 2.002, "share_of_its_oxygens_on_Si": 0.36, "share_of_its_oxygens_on_Hf": 0.55}}, "Si_O_Si_bridges": 43, "oxygens_on_one_Si": 11, "O_O_bonds": 0}, "structure_from_the_learned_potentials": {"cell_angstrom": [10.5, 10.5, 29.0], "elements": "O O O Si O O Si Si O O O O O O Si O O Si Si O O O Si O O Si Si Si Si O O O Si Si O O O O O O O O O Si O Si O O O O O O Si Si Si O Si O Si O Si O O Si O Si Si O O O O O O O Hf Hf O O O Hf O O O Hf O Hf Hf O O O O Hf O Hf O O Hf O Hf O Hf O O Hf O Hf O O O O O O Hf O O O O Hf Hf Hf O O O O O Hf O Hf O O O Hf Hf Hf O O Hf O Hf O O O O O O O O O O O O Sn Sn O O Na O O Sn Sn O Sn O Na Sn", "tags": "010101000100110001111001111100000010100001110011001100111000000011110011212111122111122221111111211112222122122221112211222111121211211221221121111111111111111111111", "positions_angstrom": [[1.491, 1.993, 8.716], [0.654, 4.409, 12.154], [9.067, 2.102, 5.211], [2.225, 5.398, 16.327], [9.126, 8.83, 7.368], [2.294, 4.259, 10.153], [10.117, 4.784, 8.092], [3.852, 3.66, 6.38], [1.049, 8.034, 7.435], [3.115, 8.761, 12.574], [8.272, 7.332, 5.368], [5.706, 0.946, 7.938], [7.62, 2.149, 9.561], [0.304, 10.217, 8.62], [5.2, 6.271, 6.994], [8.322, 10.027, 5.173], [3.523, 3.583, 7.94], [0.823, 0.792, 9.677], [2.247, 4.466, 11.779], [10.354, 9.31, 15.667], [7.816, 7.889, 10.766], [2.605, 4.09, 5.467], [10.39, 8.672, 8.371], [1.727, 10.395, 10.754], [9.403, 6.269, 11.784], [8.619, 2.109, 10.844], [6.597, 8.91, 10.646], [9.872, 4.832, 11.253], [1.323, 4.971, 5.842], [8.034, 4.657, 5.564], [4.728, 7.453, 5.988], [4.507, 6.543, 8.442], [7.152, 0.854, 8.689], [3.943, 8.838, 6.284], [2.67, 7.967, 10.083], [4.949, 4.838, 6.29], [10.136, 4.825, 9.667], [9.481, 3.463, 7.388], [6.614, 1.457, 5.492], [8.233, 0.871, 7.47], [0.058, 4.29, 5.102], [7.144, 10.103, 9.68], [3.009, 3.207, 12.446], [3.964, 7.934, 9.117], [1.112, 4.947, 7.47], [1.286, 8.006, 5.822], [10.106, 1.542, 10.46], [3.807, 2.192, 10.145], [4.82, 10.1, 5.857], [6.773, 6.34, 7.255], [8.782, 3.633, 11.473], [10.046, 7.975, 9.752], [9.26, 3.594, 5.771], [5.319, 1.043, 6.347], [2.752, 2.994, 9.219], [5.222, 8.405, 9.997], [4.277, 2.444, 11.708], [9.29, 6.03, 7.453], [9.034, 8.709, 5.744], [0.013, 8.662, 5.094], [8.076, 6.075, 6.371], [2.578, 8.879, 5.434], [1.52, 6.485, 5.345], [8.101, 0.973, 5.847], [4.464, 0.984, 12.296], [2.0, 8.842, 11.301], [9.453, 7.886, 11.339], [9.062, 8.844, 12.711], [3.565, 8.89, 7.863], [4.25, 2.17, 5.951], [3.406, 2.099, 17.422], [7.94, 1.208, 11.942], [6.887, 5.321, 23.199], [4.19, 8.465, 14.904], [4.175, 5.558, 23.299], [4.065, 5.367, 19.308], [9.018, 5.376, 18.902], [0.54, 2.338, 16.924], [2.422, 4.074, 15.417], [4.291, 1.656, 23.339], [8.199, 0.207, 23.341], [0.846, 5.444, 17.169], [8.248, 1.18, 20.964], [8.674, 7.44, 19.672], [8.345, 0.36, 16.98], [6.956, 7.249, 22.513], [1.392, 3.514, 21.73], [5.253, 7.271, 23.732], [10.472, 3.439, 23.318], [1.585, 0.157, 17.01], [5.878, 0.385, 19.952], [7.842, 3.874, 18.203], [2.096, 8.146, 17.594], [10.121, 0.772, 15.77], [8.013, 3.204, 16.159], [2.359, 5.965, 20.182], [9.549, 9.029, 23.134], [6.439, 5.05, 17.252], [0.684, 1.708, 18.826], [3.418, 5.469, 17.434], [6.916, 1.519, 15.951], [8.015, 8.007, 23.906], [8.302, 6.132, 21.368], [9.165, 5.058, 22.893], [5.682, 1.905, 21.906], [7.923, 0.621, 18.926], [2.705, 2.065, 22.257], [4.885, 5.346, 21.484], [6.262, 10.46, 14.571], [2.32, 4.971, 22.736], [2.969, 10.448, 23.498], [8.474, 8.962, 21.424], [6.377, 3.827, 21.751], [6.475, 1.871, 17.983], [3.438, 9.351, 21.122], [0.133, 7.27, 20.121], [10.248, 6.718, 23.379], [4.164, 8.885, 22.968], [2.324, 2.138, 15.729], [5.201, 8.907, 19.556], [4.622, 3.606, 23.814], [5.483, 10.466, 23.459], [8.01, 3.246, 22.797], [2.134, 6.619, 15.192], [10.144, 10.373, 18.939], [0.529, 5.464, 19.111], [1.209, 3.582, 19.61], [9.376, 1.75, 22.676], [9.135, 2.336, 18.789], [0.197, 0.301, 23.286], [4.278, 3.415, 19.787], [4.279, 1.615, 19.043], [6.819, 0.066, 21.833], [3.183, 9.461, 16.561], [2.414, 0.952, 19.8], [2.868, 7.299, 23.194], [1.678, 0.169, 21.765], [5.12, 5.725, 14.053], [1.284, 6.776, 21.987], [5.789, 8.72, 21.566], [0.328, 1.715, 21.185], [0.049, 5.044, 21.372], [0.826, 8.745, 22.102], [7.252, 8.945, 19.152], [4.451, 9.929, 17.968], [5.187, 6.992, 19.296], [0.67, 8.141, 11.884], [0.83, 1.58, 14.477], [9.37, 7.685, 17.858], [6.937, 3.948, 19.951], [8.549, 1.094, 14.525], [0.297, 8.95, 17.609], [4.503, 10.068, 13.597], [3.414, 0.445, 15.072], [7.541, 4.741, 13.847], [9.361, 3.293, 13.97], [5.573, 3.378, 11.845], [2.884, 5.885, 12.215], [3.514, 6.886, 13.807], [7.776, 10.256, 13.216], [5.463, 2.735, 15.248], [6.302, 4.516, 15.377], [6.196, 9.358, 12.192], [0.02, 7.657, 14.184], [6.347, 5.217, 12.264]]}, "structure_after_r2SCAN": {"cell_angstrom": [10.5, 10.5, 29.0], "elements": "O O O Si O O Si Si O O O O O O Si O O Si Si O O O Si O O Si Si Si Si O O O Si Si O O O O O O O O O Si O Si O O O O O O Si Si Si O Si O Si O Si O O Si O Si Si O O O O O O O Hf Hf O O O Hf O O O Hf O Hf Hf O O O O Hf O Hf O O Hf O Hf O Hf O O Hf O Hf O O O O O O Hf O O O O Hf Hf Hf O O O O O Hf O Hf O O O Hf Hf Hf O O Hf O Hf O O O O O O O O O O O O Sn Sn O O Na O O Sn Sn O Sn O Na Sn", "tags": "010101000100110001111001111100000010100001110011001100111000000011110011212111122111122221111111211112222122122221112211222111121211211221221121111111111111111111111", "positions_angstrom": [[1.491, 1.993, 8.716], [0.664, 4.353, 12.144], [9.067, 2.102, 5.211], [2.755, 5.169, 16.138], [9.126, 8.83, 7.368], [2.288, 4.203, 10.127], [10.117, 4.784, 8.092], [3.852, 3.66, 6.38], [1.049, 8.034, 7.435], [3.235, 8.723, 12.505], [8.272, 7.332, 5.368], [5.706, 0.946, 7.938], [7.608, 2.161, 9.547], [0.249, 10.226, 8.668], [5.2, 6.271, 6.994], [8.322, 10.027, 5.173], [3.523, 3.583, 7.94], [0.822, 0.804, 9.69], [2.264, 4.414, 11.735], [10.704, 8.962, 15.511], [7.848, 7.846, 10.743], [2.605, 4.09, 5.467], [10.39, 8.672, 8.371], [1.742, 10.403, 10.757], [9.508, 6.296, 11.806], [8.611, 2.174, 10.815], [6.659, 8.881, 10.597], [9.865, 4.835, 11.269], [1.323, 4.971, 5.842], [8.034, 4.657, 5.564], [4.728, 7.453, 5.988], [4.507, 6.543, 8.442], [7.152, 0.854, 8.689], [3.943, 8.838, 6.284], [2.71, 7.974, 10.066], [4.949, 4.838, 6.29], [10.102, 4.786, 9.679], [9.481, 3.463, 7.388], [6.614, 1.457, 5.492], [8.233, 0.871, 7.47], [0.058, 4.29, 5.102], [7.201, 10.123, 9.701], [3.08, 3.179, 12.399], [3.988, 7.935, 9.1], [1.112, 4.947, 7.47], [1.286, 8.006, 5.822], [10.105, 1.587, 10.491], [3.73, 2.045, 10.076], [4.82, 10.1, 5.857], [6.773, 6.34, 7.255], [8.693, 3.694, 11.508], [10.076, 7.964, 9.74], [9.26, 3.594, 5.771], [5.319, 1.043, 6.347], [2.739, 2.966, 9.183], [5.268, 8.416, 9.966], [4.255, 2.346, 11.585], [9.29, 6.03, 7.453], [9.034, 8.709, 5.744], [0.013, 8.662, 5.094], [8.076, 6.075, 6.371], [2.578, 8.879, 5.434], [1.52, 6.485, 5.345], [8.101, 0.973, 5.847], [4.59, 1.028, 12.356], [2.056, 8.84, 11.284], [9.513, 7.874, 11.295], [9.169, 8.918, 12.592], [3.565, 8.89, 7.863], [4.25, 2.17, 5.951], [3.848, 1.789, 17.212], [7.917, 1.343, 11.965], [7.383, 4.939, 23.066], [4.525, 8.311, 14.718], [4.67, 5.176, 23.166], [4.654, 5.018, 19.101], [9.559, 5.079, 18.789], [0.832, 2.072, 16.756], [2.824, 3.823, 15.242], [4.787, 1.274, 23.206], [8.694, -0.175, 23.208], [1.446, 5.172, 17.076], [8.727, 0.777, 20.791], [9.206, 7.141, 19.612], [8.694, 0.216, 16.76], [7.452, 6.867, 22.38], [1.888, 3.132, 21.597], [5.749, 6.889, 23.599], [10.968, 3.057, 23.186], [1.863, -0.094, 16.936], [6.336, 0.051, 19.792], [8.488, 3.575, 18.26], [2.496, 7.901, 17.418], [10.493, 0.424, 15.56], [8.337, 3.15, 16.18], [2.922, 5.582, 19.943], [10.045, 8.647, 23.001], [6.731, 4.729, 17.665], [1.122, 1.302, 18.673], [4.063, 5.215, 17.097], [7.313, 1.372, 15.836], [8.511, 7.625, 23.773], [8.798, 5.75, 21.235], [9.661, 4.676, 22.76], [6.178, 1.523, 21.773], [8.317, 0.229, 18.787], [3.201, 1.683, 22.124], [5.381, 4.964, 21.351], [6.446, 10.523, 14.482], [2.816, 4.589, 22.603], [3.465, 10.066, 23.365], [8.97, 8.58, 21.291], [6.872, 3.445, 21.618], [6.741, 1.503, 17.754], [3.943, 8.979, 20.948], [0.674, 6.923, 19.964], [10.744, 6.336, 23.246], [4.66, 8.503, 22.836], [2.615, 1.918, 15.642], [5.572, 8.601, 19.484], [5.118, 3.224, 23.68], [5.978, 10.084, 23.326], [8.506, 2.864, 22.664], [2.529, 6.383, 15.048], [10.46, 9.983, 18.774], [1.108, 5.114, 19.01], [1.645, 3.174, 19.452], [9.872, 1.368, 22.543], [9.598, 1.942, 18.676], [0.693, -0.081, 23.153], [4.78, 3.072, 19.572], [4.736, 1.278, 18.844], [7.314, -0.316, 21.7], [3.556, 9.263, 16.454], [2.869, 0.585, 19.612], [3.364, 6.917, 23.062], [2.174, -0.213, 21.632], [5.396, 5.616, 13.767], [1.78, 6.394, 21.854], [6.285, 8.338, 21.433], [0.809, 1.325, 21.038], [0.577, 4.691, 21.232], [1.322, 8.363, 21.969], [7.716, 8.633, 19.042], [4.852, 9.594, 17.851], [5.638, 6.699, 19.225], [0.757, 8.115, 11.861], [1.187, 1.31, 14.308], [9.729, 7.349, 17.707], [7.491, 3.489, 19.867], [8.886, 1.0, 14.4], [0.67, 8.603, 17.427], [4.684, 9.944, 13.459], [3.717, 0.271, 15.012], [8.013, 4.973, 14.082], [10.075, 3.272, 14.308], [5.599, 3.274, 11.47], [2.863, 5.846, 12.142], [3.807, 6.764, 13.604], [7.913, 10.302, 13.097], [6.167, 3.054, 14.547], [6.849, 4.577, 15.741], [6.292, 9.354, 12.152], [0.28, 7.356, 13.993], [6.484, 3.992, 12.983]]}, "run_times": ["melt and quench of 2 cells with the learned potential PET-MAD, 64 runs (165 atoms): 2,116 to 9,102 s each on 4 vCPUs (AMD EPYC, Intel Xeon).", "r²SCAN relaxation, 128 runs (165 atoms): 138 to 1,027 s each on 16 vCPUs (AMD EPYC, Intel Xeon).", "HSE06 single point, 4 runs (165 atoms): 750 to 912 s each on 16 vCPUs (Intel Xeon)."]}